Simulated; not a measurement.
{"formula": "CeNiAs", "space_group": "P-6m2", "property": "electric field gradients and quadrupole couplings", "method": {"name": "r²SCAN", "program": "our DFT code", "known_error": "In our tests on 74 crystals, none a known magnet or with a U, 83 quadrupole couplings lay typically 10% from the measured ones, but small ones can be far off, and in four salts with nearly degenerate d orbitals Fe's Mössbauer splittings were mostly 1.6 to 3 times too large."}, "notes": ["The gradients are for atoms at rest. Vzz is the tensor's principal value of largest size. A coupling is the size of eQVzz/h, for the isotope's tabulated quadrupole moment Q (Stone, IAEA, INDC(NDS)-0833, 2021).", "Spin–orbit coupling is left out, which can move the gradients at and beside Ce. In our tests it moved some heavy elements' by next to nothing, and Bi's in Bi₂Se₃ by over half.", "The gradient at Ni is less sure than the known error says. In our repeats of gradients over 0.3 × 10²¹ V/m² that passed our other checks, our DFT code's and VASP's sizes differed by over a quarter at 17 of 48 sites of Ni and 12 of 44 of Ir, against 4% of all others.", "The gradients are those of the magnetic state, whose order, uneven filling of the orbitals or slight distortion can give a site a gradient or an asymmetry that the structure's symmetry forbids. Where it makes a site's atoms differ, the largest is given. An NQR line leaves out the hyperfine field of that order, which would split it.", "The remaining notes are on the crystal's structure and ground state.", "A real form can lie above another if it is made at high pressure or temperature. DFT can also misrank two forms, as r²SCAN puts rutile above anatase, and hcp Co above bcc.", "r²SCAN leaves the 4f electron of trivalent Ce at the Fermi level, which can make an insulator a metal. A partly filled 4f shell has several states in r²SCAN, and a calculation can end in one that is up to 0.1 eV per atom above the lowest.", "r²SCAN can give a metal moments that are too large, or that the real one lacks, and can choose the wrong order."], "caution": "Some of these results are doubtful; see the notes after them.", "values": {"sites": {"Ce": {"Vzz_1e21_V_per_m2": null}, "Ni": {"Vzz_1e21_V_per_m2": 6.47, "asymmetry": 0.0, "isotope": "61Ni", "quadrupole_coupling_size_MHz": 25.3, "highest_NQR_line_MHz": 12.7}, "As": {"Vzz_1e21_V_per_m2": -3.69, "asymmetry": 0.0, "Vzz_axis": "along c", "isotope": "75As", "quadrupole_coupling_size_MHz": 27.7, "highest_NQR_line_MHz": 13.9}}}, "structure": {"cell": {"a": 4.095, "c": 4.021}, "sites": [["Ce", "1a", 0, 0, 0], ["Ni", "1d", "1/3", "2/3", 0.5], ["As", "1f", "2/3", "1/3", 0.5]], "relaxed_in": "r²SCAN", "starting_structure": "a calculated one from the Materials Project"}, "ground_state": {"method": "r²SCAN", "program": "our DFT code", "energy_above_hull_meV_per_atom": 40, "magnetic_order": "ferromagnetic"}, "notes_on_the_results": {"notes": ["In 10²¹ V/m², Vzz comes out as +10.2 (asymmetry 0.00) at Ce. That isn't given as a value, since the f shell may be partly filled, and this calculation can't be relied on for which of its orbitals are filled.", "By Löwdin's projections, As's p orbital along the axis of Vzz holds 1.33 electrons, and the two across it 1.29 each on average. These counts move charge from anions to cations, so they compare only between sites with like neighbours, and to about 0.03 electron. In our tests an imbalance of under 0.2 electron followed the gradient poorly.", "At Ni, a coarser mesh of k-points may change the gradient by up to a quarter, or by 0.04 × 10²¹ V/m² where it is small.", "The remaining notes are on the crystal's structure and ground state.", "Another structure of this formula, one built by analogy with a form of CePdAs, in space group P6_3/mmc, lies 14 meV per atom below the crystal."]}, "run_times": {"this_property": ["Our DFT code, r²SCAN single point with electric field gradients (3 atoms, 20,412 k-points, spin-polarised): 2.5 min on 16 vCPUs (AMD EPYC).", "Our DFT code, r²SCAN single point with electric field gradients (3 atoms, 20×20×20 k-mesh, spin-polarised): 4.2 min on 4 vCPUs (AMD EPYC).", "Our DFT code, r²SCAN single point (3 atoms, 6,144 k-points, spin-polarised): 3.7 min on 4 vCPUs (AMD EPYC).", "Together these used 71 vCPU-minutes."]}}